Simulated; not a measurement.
{"formula": "CrRh4CuAl2", "space_group": "P4/mmm", "property": "electric field gradients and quadrupole couplings", "method": {"name": "r²SCAN", "program": "dft", "known_error": "In our tests on 74 crystals, none a known magnet or with a U, 83 quadrupole couplings lay typically 10% from the measured ones, but small ones can be far off, and in four salts with nearly degenerate d orbitals Fe's Mössbauer splittings were mostly 1.6 to 3 times too large."}, "notes": ["The gradients are for atoms at rest. Vzz is the tensor's principal value of largest size. A coupling is the size of eQVzz/h, for the isotope's tabulated quadrupole moment Q (Stone, IAEA, INDC(NDS)-0833, 2021). A site's number counts its element's sites in the structure's order.", "At Cr, Rh, Al1 and Al2, a coarser mesh of k-points may change the gradient by up to a quarter, or by 0.04 × 10²¹ V/m² where it is small.", "The gradients are those of the magnetic state, whose order, uneven filling of the orbitals or slight distortion can give a site a gradient or an asymmetry that the structure's symmetry forbids. Where it makes a site's atoms differ, the largest is given. An NQR line leaves out the hyperfine field of that order, which would split it.", "The remaining notes are on the crystal's structure and ground state.", "r²SCAN puts the magnetic metals Cr, Fe and Co too low in energy beside many of their compounds, so one that has been made can seem unstable, most of all where that element is among its competing phases.", "r²SCAN can give a metal moments that are too large, or that the real one lacks, and can choose the wrong order."], "caution": "Some of these results are doubtful; see the notes after them.", "structure": {"cell": {"a": 4.194, "c": 5.99}, "sites": [["Cr", "1a", 0, 0, 0], ["Rh", "4i", 0, 0.5, 0.2491], ["Cu", "1d", 0.5, 0.5, 0.5], ["Al", "1b", 0, 0, 0.5], ["Al", "1c", 0.5, 0.5, 0]], "relaxed_in": "r²SCAN", "starting_structure": "a calculated one from the Open Quantum Materials Database"}, "values": {"sites": {"Cr": {"Vzz_1e21_V_per_m2": -0.06, "asymmetry": 0.76, "isotope": "53Cr", "quadrupole_coupling_size_MHz": 0.228, "highest_NQR_line_MHz": 0.124}, "Rh": {"Vzz_1e21_V_per_m2": -3.44, "asymmetry": 0.99}, "Cu": {"Vzz_1e21_V_per_m2": 0.32, "asymmetry": 0.01, "Vzz_axis": "along c", "isotope": "63Cu", "quadrupole_coupling_size_MHz": 1.68, "highest_NQR_line_MHz": 0.839}, "Al1": {"Vzz_1e21_V_per_m2": -0.25, "asymmetry": 0.28, "isotope": "27Al", "quadrupole_coupling_size_MHz": 0.884, "highest_NQR_line_MHz": 0.261}, "Al2": {"Vzz_1e21_V_per_m2": 0.22, "asymmetry": 0.09, "isotope": "27Al", "quadrupole_coupling_size_MHz": 0.771, "highest_NQR_line_MHz": 0.231}}}, "ground_state": {"method": "r²SCAN", "program": "dft", "energy_above_hull_meV_per_atom": 13, "magnetic_order": "antiferromagnetic"}, "notes_on_the_results": {"notes": ["By Löwdin's projections, Cu's d orbitals hold 9.72 electrons, and dxy + dx²−y² − (dxz + dyz)/2 − dz² is +0.01, with z along the axis of Vzz. These counts move charge from anions to cations, so they compare only between sites with like neighbours, and to about 0.03 electron. A positive imbalance makes Vzz more positive, but uneven p orbitals, which aren't counted, often outweigh it.", "Where the asymmetry is near 1, Vzz's sign and axis say little."]}, "run_times": {"this_property": ["r²SCAN single point with electric field gradients, 2 runs (16 atoms, spin-polarised): 24 s (420 k-points) and 56 s (880 k-points) on 16 vCPUs (AMD EPYC).", "r²SCAN single point (16 atoms, 420 k-points, spin-polarised): 33 s on 16 vCPUs (AMD EPYC).", "Together these used 30 vCPU-minutes."]}}